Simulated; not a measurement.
{"formula": "Y2Mg17", "space_group": "R-3m", "property": "surface energy and work function", "of": {"face": "(0 1 -1 2)", "terminations": ["3 Mg, with 3 Mg at 1.12 Å and 3 Mg at 1.74 Å beneath it as cut", "3 Mg, with 3 Mg at 0.62 Å and Y at 0.85 Å beneath it as cut"]}, "method": {"name": "r²SCAN on a slab", "program": "dft", "known_error": "In our r²SCAN tests, work functions were 0.2 eV too low on average and up to 0.7 (37 faces of 16 crystals), and five elements' mean surface energies within 21% of measurement; compounds' are untested."}, "notes": ["The surface stress is rough: in our test on one face of a metal, it went from 0.8 to 1.9 N/m with the mesh and the thickness.", "The cut breaks 32.9 Mg–Mg (2.90 to 3.45 Å) and 11.4 Y–Mg (3.55 to 4.01 Å) bonds per nm², for the two new faces together.", "The slab's two sides differ, so its energy and stress are their means, and any pair of numbers is in the order of the terminations.", "The slab is bare and stoichiometric. A learned potential (PET-OMat) chose its cut and starting positions, from which r²SCAN relaxed it, with its middle held. A reconstruction may have been missed, and no other thickness was tried."], "structure": {"cell": {"a": 10.183, "c": 15.167}, "sites": [["Y", "6c", 0, 0, 0.3295], ["Mg", "6c", 0, 0, 0.0992], ["Mg", "9d", 0.5, 0, 0.5], ["Mg", "18f", 0.3044, 0, 0], ["Mg", "18h", 0.1628, 0.8372, 0.4855]], "relaxed_in": "r²SCAN", "starting_structure": "a calculated one from the Alexandria database", "slab": {"atoms": 38, "thickness_A": 11.5, "surface_cell": {"a": 7.75, "b": 10.18, "gamma": 90.0}}}, "values": {"mean_surface_energy_J_per_m2": 0.89, "work_function_eV": [3.5, 3.67], "mean_tensile_surface_stress_averaged_over_directions_N_per_m": 0.4, "outer_atoms_move_out_from_slab_middle_A": [{"Mg": -0.14}, {"Mg": -0.16}]}, "ground_state": {"method": "r²SCAN", "program": "dft", "energy_above_hull_meV_per_atom": 14, "magnetic_order": "none"}, "notes_on_the_results": {"notes": ["Another cut of this face gives 0.87 J/m².", "Another cut of this face gives 0.88 J/m², as the mean of its two sides."]}, "run_times": {"this_property": ["The learned potential PET-OMat, first guess at the structure, which DFT may not use (19 atoms): 10 s on 4 vCPUs (AMD EPYC).", "The learned potential PET-OMat, screening and relaxations of candidate slabs, 3 runs (at most 112 atoms): from 2.6 min (1 face) to 5.1 min (12 faces) on 16 vCPUs (AMD EPYC), summing to 11 min.", "r²SCAN relaxation in a fixed cell, 7 runs (cell with vacuum): from 75 s (38 atoms, 20 k-points, 4 steps) to 2.9 min (76 atoms, 10 k-points, 5 steps) on 16 vCPUs (Intel Xeon), summing to 12 min.", "r²SCAN single point, 12 runs: from 30 s (19 atoms, 441 k-points) to 2.4 min (76 atoms, 21 k-points, cell with vacuum) on 16 vCPUs (Intel Xeon), summing to 15 min.", "Together these used 10 vCPU-hours.", "These runs were for 7 cuts of its faces together."]}}